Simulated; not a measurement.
{"formula": "BiSnF7", "space_group": "P2_1/c", "property": "Mössbauer parameters", "of": {"nucleus": "119Sn"}, "method": {"name": "r²SCAN", "program": "dft", "known_error": "In our tests its isomer shifts missed 27 measured ones by 0.12 mm/s on average, and its splittings were typically a quarter off, and too large for tin(II)."}, "notes": ["The parameters are for atoms at rest. Velocities are for the γ ray of 23.87 keV. The splitting has the sign of eQVzz, for the excited level's tabulated quadrupole moment Q of −132 mb (Stone, IAEA, INDC(NDS)-0833, 2021).", "The isomer shift is against CaSnO₃ or SnO₂, from the density at the nucleus by a straight line that is fitted to the measured shifts of 27 sites. How well it ranks similar crystals hasn't been tested.", "Spin–orbit coupling is left out, which can move the gradients at and beside Bi and Sn. In our tests it moved some heavy elements' by next to nothing, and Bi's in Bi₂Se₃ by over half.", "The remaining notes are on the crystal's structure and ground state.", "Without spin–orbit coupling, the gap in r²SCAN of a compound of Pb, Bi or Po can be far wider than the real one, as it is in PbTe and Bi₂Te₃.", "With spin–orbit coupling a gap in r²SCAN is usually too narrow, so it needn't be nearer the real one than the gap without."], "caution": "The crystal's structure or ground state is in some doubt; see the notes after the results.", "structure": {"cell": {"a": 9.154, "b": 5.619, "c": 12.293, "beta": 118.03}, "sites": [["Bi", "4e", 0.1849, 0.24, 0.2628], ["Sn", "4e", 0.2719, 0.7429, 0.0413], ["F", "4e", 0.0273, 0.7424, 0.9449], ["F", "4e", 0.0329, 0.5982, 0.7303], ["F", "4e", 0.2517, 0.5571, 0.1703], ["F", "4e", 0.2696, 0.0305, 0.1321], ["F", "4e", 0.2725, 0.0578, 0.457], ["F", "4e", 0.2887, 0.5628, 0.4143], ["F", "4e", 0.4867, 0.2222, 0.3636]], "relaxed_in": "r²SCAN", "starting_structure": "a guess, made by putting other elements into another crystal's structure, and relaxing or resizing it with learned potentials"}, "values": {"sites": {"Sn": {"isomer_shift_mm_per_s": -0.33, "quadrupole_splitting_mm_per_s": 0.09, "Vzz_1e21_V_per_m2": -1.09, "asymmetry": 0.57, "Vzz_axis": "at 17° to its shortest bond (to F)"}}}, "ground_state": {"method": "r²SCAN", "program": "dft", "energy_above_hull_meV_per_atom": 0, "magnetic_order": "none"}, "notes_on_the_results": {"notes": ["By Löwdin's projections, Sn's valence shell holds 0.71 s and 1.19 p electrons, of which the p orbital along the axis of Vzz holds 0.40 electrons, and the two across it 0.39 each on average. These counts move charge from anions to cations, so they compare only between sites with like neighbours, and to about 0.03 electron. In our tests an imbalance of under 0.2 electron followed the gradient poorly. In a few test crystals an s electron was worth about +3.6 mm/s of shift, and a p electron −0.4.", "The remaining notes are on the crystal's structure and ground state.", "The ground state's band edges weren't searched for again with spin–orbit coupling, so its gap with that may be too wide."]}, "run_times": {"this_property": ["r²SCAN single point with electric field gradients (36 atoms, 72 k-points): 12 s on 16 vCPUs (AMD EPYC).", "r²SCAN single point (36 atoms, 72 k-points): 27 s on 16 vCPUs (AMD EPYC).", "Together these used 10 vCPU-minutes."]}}